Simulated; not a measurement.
{"formula": "ZrSi2", "space_group": "Cmcm", "property": "the elastic constants, and the bulk, shear and Young's moduli", "method": {"name": "small strains, starting from the crystal as relaxed in rev-vdW-DF2", "program": "VASP 6.6.1", "run_in": "rev-vdW-DF2", "as_run": ["VASP strained the relaxed crystal, in rev-vdW-DF2."], "in_general": "The cell is strained slightly along each independent direction, its atoms are relaxed, and the elastic constants are read from the stresses, in the ground state's own method and magnetic order. The moduli are Hill's means for a dense polycrystal at 0 K. They say how a perfect crystal gives at first, and nothing of when it yields or breaks. Our DFT code, VASP or ABINIT gives the forces and stresses, and our own scripts fit the constants to them. Outside our DFT code they also relax the atoms, and they correct VASP's stress for its cutoff."}, "notes": ["VASP strained the relaxed crystal, in rev-vdW-DF2."], "structure": {"cell": {"a": 3.697, "b": 14.777, "c": 3.673}, "sites": [["Zr", "4c", 0, 0.1055, 0.25], ["Si", "4c", 0, 0.4467, 0.25], ["Si", "4c", 0, 0.7497, 0.25]], "relaxed_in": "rev-vdW-DF2", "starting_structure": "a measured one from the Crystallography Open Database"}, "values": {"bulk_modulus_in_GPa": 128, "shear_modulus_in_GPa": 97, "Young's_modulus_in_GPa": 232}, "notes_on_the_results": {"notes": ["Elastic constants in GPa (atoms relaxed under strains of about 2%, x along a and y in the plane of a and b): C₁₁ = 238, C₁₂ = 77.6, C₁₃ = 87.9, C₂₂ = 187, C₂₃ = 67.1, C₃₃ = 280, C₄₄ = 106, C₅₅ = 126, C₆₆ = 109.", "A polycrystal, by Hill's mean: bulk modulus 128 GPa, shear modulus 97.0 GPa, Young's modulus 232 GPa, Poisson's ratio 0.20."]}, "run_times": {"this_calculation": ["The learned potential PET-OMat, finite-difference Hessian to precondition DFT's relaxation, 6 runs (6 atoms): 7 to 9 s each on 4 vCPUs (Intel Xeon), summing to 48 s.", "VASP, rev-vdW-DF2 relaxation in a fixed cell for the elastic constants, 6 runs (6 atoms, 18×18×18 k-mesh, 3 steps): 34 to 51 min each on 16 vCPUs, summing to 4.2 h.", "Together these used 67 vCPU-hours."]}}